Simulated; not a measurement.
{"formula": "CsSbF6", "space_group": "R-3", "property": "point defect", "of": {"defect": "Mn on Sb's site"}, "method": {"name": "r²SCAN supercell at one k-point, searched from several starting structures in PBEsol, corrected for its size, and set against HSE06's band edges", "program": "VASP 6.6.1, with our DFT code for the band edges and the permittivity, and pydefect 0.10.1 for the correction", "known_error": "Twenty-nine levels of Ti to Cu, nearly all in tetrahedral semiconductors, were 0.2 eV from measured ones on average, but both in gaps of over 3.5 eV were 0.8 too high; formation energies were 0.5 eV off for Schottky and Frenkel pairs, nearly all in halides, and a like calculation of neutral oxygen vacancies was 0.8 eV off."}, "notes": ["Charges from +2 to −4 were calculated, in a supercell of 48 atoms whose images lie 9.5 Å apart. There, at one mean-value k-point, away from Γ, VASP relaxed 39 defect structures with PBEsol, and then, with r²SCAN, the best at each charge that the defect held. A relaxation stops, often at its first step in the second functional, once it is predicted to gain under 4 meV more in the first or 8 meV in the second, and that gain is counted. One that runs out of steps may have up to 50 meV left. The size correction (after Kumagai and Oba) uses a static permittivity of 4.6 to 4.8 by axis.", "Only the nearest neighbours are listed, so longer bonds may be left out.", "The remaining notes are on the crystal's structure and ground state.", "The gap of a halide in r²SCAN is typically 25 to 35% too narrow, by our tests."], "caution": "Some of these results are doubtful; see the notes after them.", "structure": {"cell": {"a": 7.867, "c": 8.088}, "sites": [["Cs", "3a", 0, 0, 0], ["Sb", "3b", 0, 0, 0.5], ["F", "18f", 0.051, 0.2156, 0.6376]], "relaxed_in": "r²SCAN", "starting_structure": "a measured one from the Crystallography Open Database"}, "values": {"stable_charges": null, "transition_levels": null, "formation_energy_with_fermi_level_at_valence_band_top_eV": null, "formation_energy_with_fermi_level_in_mid_gap_eV": null}, "ground_state": {"method": "r²SCAN", "program": "our DFT code", "energy_above_hull_meV_per_atom": 0, "magnetic_order": "none"}, "notes_on_the_results": {"notes": ["The band edges are HSE06's, by our DFT code, 7.9 eV apart. Aligned by the mean electrostatic potential, HSE06's valence-band top lies 1.15 eV below r²SCAN's, and its conduction-band bottom 0.44 eV above r²SCAN's, whose gap is 6.27 eV with the supercell's settings. These values leave out spin–orbit coupling, which hardly changes the ground state's gap. Unless it is said below, a deep level stays put while those edges move, so its depth changes by that edge's shift.", "The defect's levels aren't settled, since at a charge of +2 a run didn't finish or didn't settle.", "The study goes on without counting those runs of the defect, so none of the numbers below is settled. That leaves no calculated state at a charge of +2, though one there may be stable. It may lie far lower, so any formation energy below may be far too high, and any charge beyond those that were calculated is a guess. As the Fermi level rises through the gap, the defect's charge goes from +1 to 0, then −1, then −4. (+1/0) lies 1.17 eV above the valence-band top and 6.68 eV below the conduction-band bottom. (0/−1) lies 3.47 eV above the valence-band top and 4.38 eV below the conduction-band bottom. (−1/−4) lies 7.85 eV above the valence-band top and 0.00 eV below the conduction-band bottom. It takes more than one electron at once (negative U), and there the charge −2 lies 0.53 eV higher and −3 lies 0.14 eV higher.", "At a charge of +1, with one unpaired electron and 77% of the atoms' spin on one Mn, it has 6 F at 1.74 Å, where Sb had 6 F at 1.90 Å. At a charge of 0, with two unpaired electrons and 93% of the atoms' spin on one Mn, it has 6 F at 1.76 Å, where Sb had 6 F at 1.90 Å. At a charge of −1, with three unpaired electrons and 95% of the atoms' spin on one Mn, it has 6 F at 1.82 Å, where Sb had 6 F at 1.90 Å. At a charge of −4, with two unpaired electrons and 72% of the atoms' spin on one Mn, it has 6 F at 1.82 Å, where Sb had 6 F at 1.90 Å, and 2 F atoms have moved 0.6 to 0.8 Å off their sites.", "Formation energy, not settled: 0.94 eV with the Fermi level in mid-gap (0.22 eV at the valence-band top and −2.99 eV at the conduction-band bottom), under the conditions of growth that favour the defect most, with chemical potentials, counted from the elements at 0 K, of −8.51 eV for Mn and −9.51 eV for Sb, in equilibrium with F₂ gas at 1000 K and 1 bar and solid CsMnF₅ (structure by analogy). Where the energy is below zero, the defect would form until it had moved the Fermi level.", "At a charge of 0 the defect can capture an electron from the conduction-band bottom, which frees 4.38 eV. Its luminescence isn't settled, since its levels aren't, so these numbers are only for information. The atoms then move, by 5.3 amu^½ Å in mass-weighted distance, and give 1.09 eV to phonons, so the emission peaks at 3.29 eV. Of that relaxation, 0.52 eV is the correction for the cell's size, mostly for the ions' polarisation beyond it. The motion and its forces are only those within the cell. By the forces that set off that motion, the phonons' mean energy is 65 meV, and so the Huang–Rhys factor is 17. That makes the band 0.63 eV wide at half its height in the cold, and 0.68 eV at 300 K. The two states' parabolas cross 2.5 eV up, which is the classical barrier to capture without light. Any error in HSE06's gap passes into these energies.", "At a charge of +2 at least one starting structure didn't settle, or rearranged the whole cell, and is left out. Where Mn has a partly filled d or f shell, its levels are less sure, since r²SCAN misplaces such a shell. That near the conduction-band bottom, and at so high a charge, (−1/−4) may not lie in the gap at all, given the error of the correction for the cell's size."]}, "run_times": {"this_property": ["Our DFT code, r²SCAN single point (8 atoms, 81 k-points): 8 s on 4 vCPUs (Intel Xeon).", "Our DFT code, HSE06 single point with band energies (8 atoms, 54 k-points, bands at 1 k-point): 19 s on 16 vCPUs (AMD EPYC).", "Our DFT code, r²SCAN single point with band energies (8 atoms, 128 k-points, bands at 4 k-points): 13 s on 4 vCPUs (Intel Xeon).", "Our DFT code, r²SCAN DFPT Γ-point phonons, permittivity and Born charges with their ground state (8 atoms, 81 k-points, further k-points of its own for the field's response): 20 s on 16 vCPUs (AMD EPYC).", "pydefect, finite-size charge corrections, 44 runs: 1 to 5 s each on 4 vCPUs, summing to 95 s.", "Its runs, timed or not, include those on the perfect crystal, and any on an element, but not those behind its hull of competing phases."]}}